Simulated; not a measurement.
{"formula": "MgAl2Te4", "space_group": "I-4", "property": "surface energy and band edges", "of": {"face": "(1 0 3)", "terminations": ["Te, with Al at 0.53 Å beneath it as cut", "Te, with Mg at 0.45 Å beneath it as cut"]}, "method": {"name": "r²SCAN+rVV10 on a slab", "program": "dft"}, "notes": ["The cut breaks 4.4 Al–Te (2.63 Å) and 1.5 Mg–Te (2.80 Å) bonds per nm², for the two new faces together.", "The slab's two sides differ, so its energy and stress are their means, and any pair of numbers is in the order of the terminations.", "The slab is bare and stoichiometric. A learned potential (PET-OMat) chose its cut.", "The values leave out spin–orbit coupling.", "The remaining notes are on the crystal's structure and ground state.", "The gap in r²SCAN+rVV10 is typically 20 to 30% too narrow, by our tests.", "With spin–orbit coupling a gap in r²SCAN+rVV10 is usually too narrow, so it needn't be nearer the real one than the gap without."], "caution": "Some of these results are doubtful; see the notes after them.", "structure": {"cell": {"a": 6.194, "c": 11.756}, "sites": [["Mg", "2a", 0, 0, 0], ["Al", "2b", 0, 0, 0.5], ["Al", "2c", 0, 0.5, 0.25], ["Te", "8g", 0.23, 0.2462, 0.6359]], "relaxed_in": "r²SCAN+rVV10", "starting_structure": "a calculated one, made by putting other elements into a structure from the Materials Project or the Crystallography Open Database and relaxing it with the learned potential PET-OMat", "slab": {"atoms": 42, "thickness_A": 19.9, "surface_cell": {"a": 6.19, "b": 11.42, "gamma": 105.7}}}, "values": {"mean_surface_energy_J_per_m2": null, "ionisation_energy_eV": null, "electron_affinity_eV": null}, "ground_state": {"method": "r²SCAN+rVV10", "program": "dft", "energy_above_hull_meV_per_atom": 0, "magnetic_order": "none"}, "notes_on_the_results": {"notes": ["As cut, the slab has an electric field inside, from a polar cut or from charge that passes between its sides, and it wasn't relaxed. Another termination of this face needn't have one. Such a field tilts a slab's levels, and makes its energy depend on its thickness. So its figures are unreliable, and none is given as a value.", "The remaining notes are on the crystal's structure and ground state.", "Learned potentials relaxed some other structures of this formula and put them higher, and DFT didn't calculate them, so one may still be lower."], "on_the_method": {"known_error": "None applies, since it gives no value."}}, "run_times": {"this_property": ["The learned potential PET-OMat, first guess at the structure, which DFT may not use (7 atoms): 6 s on 4 vCPUs (AMD EPYC).", "The learned potential PET-OMat, screening and relaxations of candidate slabs, 5 runs (at most 128 atoms): from 59 s (1 face) to 4.3 min (13 faces) on 16 vCPUs (AMD EPYC), summing to 9.7 min.", "r²SCAN+rVV10 single point, 19 runs: from 26 s (28 atoms, 8 k-points, cell with vacuum) to 4.0 min (42 atoms, 49 k-points, cell with vacuum) on 16 vCPUs (Intel Xeon), summing to 29 min.", "r²SCAN+rVV10 single point, 6 runs: from 14 s (7 atoms, 54 k-points) to 42 s (28 atoms, 4 k-points, cell with vacuum) on 4 vCPUs (Intel Xeon), summing to 2.4 min.", "r²SCAN+rVV10 relaxation in a fixed cell, 5 runs (cell with vacuum): from 42 s (28 atoms, 6 k-points, 5 steps) to 4.3 min (56 atoms, 25 k-points, 6 steps) on 16 vCPUs (Intel Xeon), summing to 8.8 min.", "r²SCAN+rVV10 single point with band energies, 2 runs (cell with vacuum): 61 s (42 atoms, 8 k-points, bands at 14 k-points) and 5.4 min (56 atoms, 49 k-points, bands at 20 k-points) on 16 vCPUs (Intel Xeon).", "r²SCAN+rVV10 single point with band energies, 2 runs (7 atoms, bands at 1 k-point): 6 s (32 k-points) and 11 s (4×4×4 k-mesh) on 4 vCPUs (Intel Xeon).", "HSE06 single point with band energies (7 atoms, 4×4×4 k-mesh, bands at 3 k-points): 46 s on 16 vCPUs (Intel Xeon).", "HSE06 single point, 2 runs (cell with vacuum): 90 s (28 atoms, 4 k-points) and 7.0 min (42 atoms, 9 k-points) on 16 vCPUs (Intel Xeon).", "Together these used 17 vCPU-hours.", "These runs were for 6 cuts of its faces together."]}}